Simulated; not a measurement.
{"formula": "Ca3MgNp2N6", "space_group": "C2/m", "property": "effective masses", "method": {"name": "r²SCAN without spin–orbit coupling or phonons, as the bare bands' conductivity masses, averaged over each edge's carriers at 300 K", "program": "The DFT code and BoltzTraP2 26.3.1"}, "notes": ["A carrier's mass is the harmonic mean over directions.", "The distance to the next band is the least at one k-point, among the states within 0.1 eV of the edge.", "A density-of-states mass is that of one band with both spins which would hold as many carriers.", "The moments are held in their order, which a real crystal may have lost at 300 K. Another order, even of nearly the same energy, can halve or double a heavy mass.", "Values are capped at 50 mₑ. A heavier mass is only rough, and the interpolation's noise can make it far too light.", "In reality an actinide's 5f bands are much changed by spin–orbit coupling and by correlation, which are left out, so the figures for any edge that is made of them are only a rough guide.", "Coordinates of k are in the reciprocal axes of the conventional cell.", "The remaining notes are on the crystal's structure and ground state.", "A partly filled 5f shell has several states in r²SCAN, and a calculation can end in one that is up to 0.1 eV per atom above the lowest, with another gap and another ranking of the magnetic orders.", "The ground state's moments on neptunium are the spins alone, without the orbital moments that spin–orbit coupling brings. The real moments on neptunium, and their order, may be quite different, or they may vanish.", "r²SCAN puts the filled 5f levels of neptunium too high and the empty ones too low, so the real gap may be much wider than r²SCAN's.", "The ground state's two gaps alone don't show whether spin–orbit coupling has inverted the bands.", "With spin–orbit coupling a gap in r²SCAN is usually too narrow, unless the bands are inverted, so it needn't be nearer the real one than the gap without.", "r²SCAN can choose the wrong magnetic order, or give one to a crystal that really has none."], "caution": "Some of these results are doubtful; see the notes after them.", "values": {"electron_mass_mₑ": 0.85, "electron_masses_by_direction_mₑ": {"along b": 0.49, "at 10° from c": 0.9, "at 10° from the normal to the bc plane": 2.6}, "electron_density_of_states_mass_mₑ": 0.59, "effective_density_of_conduction_states_at_300_K_per_cm3": 1.1e+19, "conduction_bottom_at": "zone-boundary point k = (1, 0, 0)", "distance_to_the_next_conduction_band_of_its_spin_eV": 0.48, "distance_to_the_conduction_bottom_of_the_other_spin_eV": 0.34, "hole_mass_mₑ": 4.5, "hole_masses_by_direction_mₑ": {"along b": 1.7, "along c": 13, "normal to the bc plane": "over 50"}, "hole_density_of_states_mass_mₑ": 4.6, "effective_density_of_valence_states_at_300_K_per_cm3": 2.5e+20, "valence_top_at": "Γ", "distance_to_the_next_valence_band_of_its_spin_eV": 0.04, "distance_to_the_valence_top_of_the_other_spin_eV": 0.79}, "structure": {"cell": {"a": 14.283, "b": 3.537, "c": 7.02, "beta": 105.72}, "sites": [["Ca", "2a", 0, 0, 0], ["Ca", "4i", 0.3371, 0, 0.6578], ["Mg", "2c", 0, 0, 0.5], ["Np", "4i", 0.3372, 0, 0.182], ["N", "4i", 0.159, 0, 0.5955], ["N", "4i", 0.1832, 0, 0.082], ["N", "4i", 0.4839, 0, 0.2418]], "relaxed_in": "r²SCAN", "starting_structure": "a calculated one from the Alexandria database"}, "ground_state": {"method": "r²SCAN", "program": "dft", "energy_above_hull_meV_per_atom": 29, "magnetic_order": "ferromagnetic"}, "notes_on_the_results": {"notes": ["Holes, whose edge lies at Γ: 1.70 mₑ along b, 13.1 along c and 170 normal to the bc plane, with a harmonic mean of 4.48. Their density-of-states mass, that of one band with both spins which would hold as many carriers as all their valleys do, is 4.60 mₑ. At the edge's own wavevector, the next band of its spin lies 0.09 eV lower. Among the states within 0.1 eV of the edge, that vertical distance falls to about 0.04 eV. The other spin's edge lies about 0.79 eV lower.", "HSE06 puts the valence top at zone-boundary point k = (1, 0, 0), so the holes' masses may differ from these.", "The gap of these bands, 0.43 eV, is well under HSE06's, 1.70, so their edges may be other states than the real ones, or have other shapes."], "on_the_method": {"known_error": "We have no test on magnets or on bands as narrow as its holes', whose masses depend strongly on the functional, and whose real carriers often hop as small polarons."}}, "run_times": {"this_property": ["r²SCAN single point with band energies, 5 runs (12 atoms, 288 k-points, spin-polarised): from 24 s (bands at 86 k-points) to 68 s (bands at 198 k-points) on 16 vCPUs (AMD EPYC), summing to 3.6 min.", "BoltzTraP2, band interpolation and Boltzmann transport (12 atoms, 5 bands, 461 irreducible k-points): 6 s on 4 vCPUs (Intel Xeon).", "Together these used 57 vCPU-minutes."]}}